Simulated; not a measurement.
{"material": "amorphous SiO₂/largely crystalline HfO₂ with an oxide layer of 50% In and 50% Na", "family": "dipole layers between amorphous silica and largely crystalline hafnia", "design": {"dopant": "Na", "codopant": "In", "share": 50}, "added_cations_1e14_per_cm2": {"In": 3.63, "Na": 3.63}, "method": "Learned potentials made this structure. NEP89 quenched the two films, and PET-MAD relaxed them, and then, with every mass set to 25 u, melted the middle of the stack at 5000 K, held it at 3200 K for 4.5 ps, cooled it to 1400 K in 9 ps and then to 100 K, and relaxed it. r²SCAN at 500 eV (PAW, Γ point, dipole correction) then relaxed it for up to 12 steps, towards 0.12 eV/Å. Atoms tagged 0 stayed where the potentials put them, and those tagged 2 moved as one body. The undoped stacks' and crystalline oxides' values were calculated beforehand in the DFT code, with the same PAW files. A threshold shift is the vacuum step of a blank, which is the same stack with a layer of HfO₂, less this stack's.", "check_against_measurements": "This method missed its check: for six elements, differences between mean shifts were 0.32 V off, where 0.25 was allowed and predicting no change gives 0.44. That supports a large change's direction, and not its size. The other quantities are unchecked. No measured shift was compared for In. No measured shift was compared for Na.", "limits": "There is no silicon channel, gate metal or fixed charge, and the layer was put at the interface by hand. The potentials have no explicit long-range electrostatics. PET-MAD's energies favour large dipoles more than r²SCAN's do, so it probably exaggerates differences between layers. The slab's free faces can set its gap. The melt's height is fixed by an assumed volume for each oxide, which the added thickness mostly repeats.", "note": "This is one small glass. Its step scatters from glass to glass by 0.6 to 1.2 V, depending on the layer, so only the mean of many is a prediction. A state's shares are as the DFT code divides it among the atoms, and another division would give other shares.", "zero_of_the_shifts": "The blank only adds HfO₂ to HfO₂, which should shift nothing, yet its vacuum step lies 0.26 ± 0.05 V from that of the stack with no layer, for an unknown cause. So the zero of these shifts is unsure by about that much, and those from the blank were mostly more negative than the measured ones.", "threshold_shift_of_all_cells_V": {"mean": -0.918, "standard_error": 0.085, "cells": 128, "mean_from_the_stack_with_no_layer": -0.653}, "r2SCAN": {"vacuum_step_hafnia_less_silica_eV": -0.821, "slab_gap_eV": 2.663, "highest_filled_state_shares": {"O": 0.95, "Si": 0.0, "Hf": 0.04, "In": 0.0, "Na": 0.0}, "lowest_empty_state_shares": {"O": 0.5, "Si": 0.01, "Hf": 0.05, "In": 0.43, "Na": 0.02}, "threshold_shift_V": -0.738, "largest_force_left_eV_per_angstrom": 0.113, "dopants": {"In": {"effective_coordination_number": 4.05, "oxygen_bond_angstrom": 2.071, "share_of_its_oxygens_on_Si": 0.36, "share_of_its_oxygens_on_Hf": 0.57}, "Na": {"effective_coordination_number": 3.81, "oxygen_bond_angstrom": 2.373, "share_of_its_oxygens_on_Si": 0.64, "share_of_its_oxygens_on_Hf": 0.36}}, "Si_O_Si_bridges": 45, "oxygens_on_one_Si": 6, "O_O_bonds": 0}, "structure_from_the_learned_potentials": {"cell_angstrom": [10.5, 10.5, 29.0], "elements": "O O Si O O O O Si Si O O Si O O O Si O O Si Si Si O O Si O O O Si O O Si Si O O O O O Si Si O O O Si Si O O Si O O Si O O O O O O O O O Si O Si Si O O O O Si Si O O Si O Hf O Hf O Hf Hf O O Hf Hf O O O O Hf O O O O O O O Hf O Hf O Hf O Hf O O Hf O O Hf O O O Hf O Hf O O O O O Hf O O O Hf O O O O Hf Hf O Hf Hf Hf O O O Hf O O O O O Hf O In O Na O In Na In In O O O Na O Na O", "tags": "0111010001010011100100100000110011000100101011101110101000011010111101111122111211212222112221121111121221112222222211111211121212211212222112221111111111111111", "positions_angstrom": [[2.293, 9.936, 7.432], [7.624, 0.602, 10.464], [4.42, 7.992, 11.772], [3.08, 5.006, 11.123], [10.026, 10.475, 7.638], [7.614, 7.519, 13.535], [7.614, 9.796, 6.329], [3.198, 8.731, 6.838], [0.568, 2.601, 8.906], [3.913, 1.526, 12.9], [9.346, 1.275, 5.541], [3.673, 1.212, 11.311], [1.461, 1.271, 8.913], [9.196, 4.045, 5.672], [6.039, 2.949, 12.758], [6.245, 6.322, 10.046], [7.586, 4.972, 12.768], [6.15, 9.936, 8.484], [1.002, 10.329, 8.332], [6.748, 3.99, 11.758], [3.392, 6.002, 7.714], [3.493, 7.612, 7.991], [9.66, 6.426, 12.374], [0.441, 7.893, 6.038], [5.853, 1.203, 6.523], [0.282, 7.858, 7.679], [1.754, 5.787, 7.781], [6.083, 5.442, 6.98], [7.632, 6.766, 10.819], [4.926, 0.382, 10.671], [0.398, 6.431, 8.49], [9.341, 2.633, 6.461], [5.825, 4.924, 10.803], [3.583, 2.563, 10.422], [2.081, 8.043, 5.766], [0.166, 2.857, 7.364], [4.703, 9.292, 6.356], [3.033, 3.996, 9.899], [6.062, 10.117, 6.868], [10.09, 9.16, 5.457], [6.077, 0.618, 14.198], [6.029, 2.026, 8.984], [3.031, 5.588, 12.609], [9.2, 10.286, 6.232], [0.975, 9.398, 9.637], [1.471, 3.792, 9.495], [1.73, 9.392, 11.046], [9.614, 5.577, 7.894], [2.28, 0.369, 11.421], [5.253, 1.948, 13.775], [9.83, 2.218, 9.887], [6.267, 6.156, 8.423], [4.182, 6.719, 12.77], [4.55, 5.86, 6.513], [3.01, 8.42, 11.102], [10.116, 6.56, 5.526], [7.469, 5.895, 6.207], [5.995, 3.833, 6.984], [8.076, 2.392, 7.441], [6.197, 0.572, 9.665], [5.105, 9.075, 12.724], [9.087, 5.544, 6.317], [8.649, 1.88, 10.965], [3.85, 4.76, 8.684], [0.609, 8.609, 11.948], [1.575, 6.295, 12.667], [5.248, 7.513, 10.462], [0.487, 6.994, 11.701], [6.465, 2.39, 7.466], [7.746, 3.234, 10.78], [0.494, 6.599, 10.099], [8.063, 6.49, 12.382], [2.759, 7.179, 19.255], [8.157, 0.759, 19.399], [4.655, 0.519, 21.534], [8.147, 1.781, 23.113], [4.726, 7.467, 17.796], [1.105, 6.07, 19.48], [2.878, 3.365, 18.259], [6.393, 2.932, 23.542], [3.22, 4.547, 13.78], [6.394, 8.653, 18.145], [9.893, 4.367, 22.01], [9.879, 1.855, 19.525], [4.654, 5.769, 21.528], [9.9, 0.491, 23.487], [1.144, 0.525, 21.529], [4.649, 7.029, 23.11], [1.221, 2.118, 17.805], [6.437, 5.151, 15.555], [9.903, 8.182, 23.54], [8.15, 8.497, 21.727], [4.652, 8.496, 21.721], [6.442, 9.88, 19.839], [2.67, 4.253, 16.311], [4.648, 1.781, 23.113], [6.439, 1.923, 19.707], [4.627, 6.094, 19.347], [6.437, 8.808, 15.986], [6.392, 3.372, 18.292], [4.76, 10.01, 17.892], [1.145, 1.782, 23.112], [8.166, 7.333, 17.548], [1.144, 3.249, 21.72], [1.146, 7.032, 23.107], [2.947, 9.894, 19.752], [10.066, 3.896, 16.009], [9.818, 3.328, 18.066], [6.404, 0.491, 23.484], [4.647, 3.243, 21.718], [2.896, 5.739, 23.472], [9.9, 9.619, 22.013], [8.143, 5.775, 21.53], [2.896, 4.362, 22.008], [8.145, 3.248, 21.722], [1.139, 5.772, 21.527], [6.389, 4.64, 19.886], [2.954, 4.685, 19.866], [3.226, 8.99, 15.848], [9.882, 8.602, 18.175], [0.753, 7.127, 17.328], [2.897, 8.179, 23.538], [4.636, 2.258, 17.949], [4.628, 0.815, 19.443], [9.782, 4.61, 19.879], [6.398, 5.74, 23.486], [9.869, 7.189, 19.601], [6.397, 8.181, 23.543], [3.076, 8.779, 17.826], [6.403, 9.615, 22.016], [8.155, 0.524, 21.531], [1.174, 0.727, 19.347], [8.141, 5.966, 19.389], [6.396, 4.366, 22.012], [8.099, 4.589, 17.956], [9.895, 2.933, 23.54], [2.897, 0.49, 23.48], [8.149, 7.029, 23.114], [2.896, 2.931, 23.538], [6.456, 7.155, 19.567], [9.891, 9.842, 19.852], [1.149, 8.499, 21.716], [9.894, 5.741, 23.482], [2.9, 9.615, 22.013], [9.008, 1.599, 12.474], [4.509, 4.656, 15.47], [8.027, 2.1, 17.703], [8.882, 3.346, 14.04], [1.048, 4.583, 18.2], [4.852, 9.41, 14.739], [7.335, 0.575, 16.084], [7.249, 6.961, 15.542], [0.932, 5.378, 16.231], [1.103, 9.71, 17.901], [2.865, 1.903, 19.732], [4.75, 4.723, 17.885], [2.399, 2.555, 14.668], [4.775, 2.625, 15.131], [7.473, 10.03, 12.632], [8.235, 9.867, 17.873]]}, "structure_after_r2SCAN": {"cell_angstrom": [10.5, 10.5, 29.0], "elements": "O O Si O O O O Si Si O O Si O O O Si O O Si Si Si O O Si O O O Si O O Si Si O O O O O Si Si O O O Si Si O O Si O O Si O O O O O O O O O Si O Si Si O O O O Si Si O O Si O Hf O Hf O Hf Hf O O Hf Hf O O O O Hf O O O O O O O Hf O Hf O Hf O Hf O O Hf O O Hf O O O Hf O Hf O O O O O Hf O O O Hf O O O O Hf Hf O Hf Hf Hf O O O Hf O O O O O Hf O In O Na O In Na In In O O O Na O Na O", "tags": "0111010001010011100100100000110011000100101011101110101000011010111101111122111211212222112221121111121221112222222211111211121212211212222112221111111111111111", "positions_angstrom": [[2.293, 9.936, 7.432], [7.589, 0.62, 10.469], [4.426, 8.03, 11.735], [2.984, 5.244, 10.948], [10.026, 10.475, 7.638], [7.666, 7.601, 13.391], [7.614, 9.796, 6.329], [3.198, 8.731, 6.838], [0.568, 2.601, 8.906], [3.883, 1.516, 12.914], [9.346, 1.275, 5.541], [3.632, 1.252, 11.321], [1.461, 1.271, 8.913], [9.196, 4.045, 5.672], [5.976, 2.975, 12.586], [6.246, 6.36, 10.022], [7.546, 5.016, 12.685], [6.15, 9.936, 8.484], [1.002, 10.329, 8.332], [6.737, 4.026, 11.667], [3.392, 6.002, 7.714], [3.493, 7.612, 7.991], [9.673, 6.365, 12.331], [0.441, 7.893, 6.038], [5.853, 1.203, 6.523], [0.282, 7.858, 7.679], [1.754, 5.787, 7.781], [6.083, 5.442, 6.98], [7.66, 6.788, 10.734], [4.861, 0.43, 10.626], [0.398, 6.431, 8.49], [9.341, 2.633, 6.461], [5.799, 4.962, 10.742], [3.535, 2.663, 10.52], [2.081, 8.043, 5.766], [0.166, 2.857, 7.364], [4.703, 9.292, 6.356], [2.998, 4.054, 9.895], [6.062, 10.117, 6.868], [10.09, 9.16, 5.457], [6.108, 0.735, 14.057], [6.029, 2.026, 8.984], [3.037, 5.616, 12.497], [9.2, 10.286, 6.232], [0.959, 9.405, 9.64], [1.442, 3.803, 9.497], [1.716, 9.403, 11.049], [9.614, 5.577, 7.894], [2.25, 0.388, 11.41], [5.248, 2.046, 13.69], [9.823, 2.191, 9.859], [6.267, 6.156, 8.423], [4.169, 6.759, 12.74], [4.55, 5.86, 6.513], [3.002, 8.441, 11.079], [10.116, 6.56, 5.526], [7.469, 5.895, 6.207], [5.995, 3.833, 6.984], [8.076, 2.392, 7.441], [6.168, 0.577, 9.666], [5.143, 9.119, 12.635], [9.087, 5.544, 6.317], [8.633, 1.894, 10.936], [3.85, 4.76, 8.684], [0.613, 8.596, 11.955], [1.572, 6.294, 12.727], [5.248, 7.546, 10.426], [0.502, 6.98, 11.706], [6.465, 2.39, 7.466], [7.775, 3.277, 10.721], [0.508, 6.602, 10.098], [8.079, 6.512, 12.295], [2.683, 7.484, 18.929], [8.102, 1.079, 19.054], [4.59, 0.851, 21.191], [8.082, 2.112, 22.77], [4.657, 7.768, 17.485], [1.03, 6.371, 19.138], [2.797, 3.669, 17.949], [6.328, 3.264, 23.199], [3.335, 4.414, 13.457], [6.323, 8.953, 17.842], [9.828, 4.698, 21.668], [9.827, 2.181, 19.173], [4.59, 6.1, 21.186], [9.835, 0.822, 23.144], [1.079, 0.856, 21.187], [4.584, 7.36, 22.768], [1.182, 2.401, 17.432], [6.416, 5.285, 15.376], [9.838, 8.513, 23.197], [8.086, 8.828, 21.384], [4.587, 8.827, 21.379], [6.372, 10.214, 19.504], [2.603, 4.549, 15.964], [4.583, 2.113, 22.77], [6.392, 2.245, 19.343], [4.561, 6.391, 19.016], [6.437, 8.961, 15.717], [6.332, 3.682, 17.916], [4.704, 10.312, 17.54], [1.08, 2.113, 22.769], [8.139, 7.595, 17.289], [1.079, 3.58, 21.378], [1.082, 7.364, 22.764], [2.897, 10.212, 19.414], [10.004, 4.215, 15.692], [9.747, 3.655, 17.72], [6.339, 0.822, 23.142], [4.582, 3.574, 21.376], [2.832, 6.071, 23.13], [9.835, 9.95, 21.671], [8.078, 6.106, 21.187], [2.831, 4.694, 21.665], [8.08, 3.579, 21.38], [1.074, 6.104, 21.184], [6.315, 4.952, 19.529], [2.881, 5.003, 19.533], [3.094, 9.247, 15.553], [9.831, 8.897, 17.869], [0.667, 7.42, 17.005], [2.832, 8.51, 23.196], [4.546, 2.574, 17.656], [4.572, 1.129, 19.1], [9.735, 4.935, 19.532], [6.333, 6.071, 23.143], [9.82, 7.515, 19.312], [6.332, 8.512, 23.201], [2.996, 9.074, 17.54], [6.338, 9.946, 21.673], [8.09, 0.855, 21.189], [1.104, 1.043, 19.003], [8.083, 6.279, 19.072], [6.331, 4.697, 21.67], [8.045, 4.897, 17.635], [9.83, 3.264, 23.197], [2.832, 0.821, 23.138], [8.084, 7.36, 22.772], [2.831, 3.262, 23.195], [6.391, 7.468, 19.253], [9.834, 10.174, 19.52], [1.085, 8.83, 21.374], [9.829, 6.072, 23.14], [2.836, 9.946, 21.67], [9.007, 1.628, 12.442], [4.491, 4.814, 15.197], [7.986, 2.397, 17.349], [9.003, 3.496, 13.81], [0.991, 4.886, 17.85], [4.811, 9.629, 14.606], [7.543, 0.795, 15.731], [7.241, 7.085, 15.382], [0.886, 5.699, 15.86], [1.044, 10.01, 17.583], [2.78, 2.218, 19.412], [4.662, 5.026, 17.55], [2.369, 2.601, 14.626], [4.847, 2.769, 15.04], [7.46, 9.992, 12.584], [8.182, 10.149, 17.556]]}, "run_times": ["melt and quench of 2 cells with the learned potential PET-MAD, 64 runs (160 atoms): 1,886 to 6,805 s each on 4 vCPUs (AMD EPYC, Intel Xeon).", "r²SCAN relaxation, 128 runs (160 atoms): 115 to 591 s each on 16 vCPUs (AMD EPYC, Intel Xeon).", "HSE06 single point, 4 runs (160 atoms): 429 to 851 s each on 16 vCPUs (AMD EPYC, Intel Xeon)."]}